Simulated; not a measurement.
{"formula": "Zr4Co3Rh", "space_group": "Pm", "property": "surface energy and work function", "of": {"face": "(0 1 2)", "terminations": ["CoRh, with 2 Zr at 0.14 Å beneath it as cut", "2 Co, with 2 Zr at 0.13 Å beneath it as cut"]}, "method": {"name": "r²SCAN on a slab", "program": "dft", "known_error": "In our r²SCAN tests on four faces of Fe and Ni, work functions were 0.25 to 1.0 eV too low, and Fe's mean surface energy matched measurement; other magnets' are untested."}, "notes": ["The surface stress is rough: in our test on one face of a metal, it went from 0.8 to 1.9 N/m with the mesh and the thickness.", "The moments are sizes, for each element's outermost atoms, however deep those lie. Each is within a sphere whose radius is about 0.4 of its atom's shortest bond, so a change in that bond at the face changes the value by that alone.", "The cut breaks 18.5 Zr–Zr (3.18 to 3.53 Å), 16.6 Zr–Co (2.63 to 2.78 Å), 5.5 Co–Rh (2.79 to 3.18 Å), 5.5 Zr–Rh (2.76 to 2.77 Å) and 3.7 Co–Co (2.76 to 3.15 Å) bonds per nm², for the two new faces together.", "The slab's two sides differ, so its energy and stress are their means, and any pair of numbers is in the order of the terminations.", "The slab is bare and stoichiometric. A learned potential (PET-OMat) chose its cut and starting positions, from which r²SCAN relaxed it, with its middle held. A reconstruction may have been missed, and no other thickness was tried.", "The remaining notes are on the crystal's structure and ground state.", "r²SCAN puts the magnetic metals Cr, Fe and Co too low in energy beside many of their compounds, so one that has been made can seem unstable, most of all where that element is among its competing phases.", "r²SCAN can give a metal moments that are too large, or that the real one lacks, and can choose the wrong order."], "caution": "Some of these results are doubtful; see the notes after them.", "structure": {"cell": {"a": 5.133, "b": 4.313, "c": 6.047, "beta": 90.83}, "sites": [["Zr", "1a", 0, 0, 0], ["Zr", "1a", 0.2354, 0, 0.5149], ["Zr", "1b", 0.507, 0.5, 0.1501], ["Zr", "1b", 0.7204, 0.5, 0.6593], ["Co", "1a", 0.5223, 0, 0.8788], ["Co", "1a", 0.7, 0, 0.3801], ["Co", "1b", 0.2045, 0.5, 0.7863], ["Rh", "1b", 0.0252, 0.5, 0.2868]], "relaxed_in": "r²SCAN", "starting_structure": "a calculated one from the Open Quantum Materials Database", "slab": {"atoms": 40, "thickness_A": 12.4, "surface_cell": {"a": 5.13, "b": 10.54, "gamma": 90.5}}}, "values": {"mean_surface_energy_J_per_m2": 1.77, "work_function_eV": [4.01, 3.99], "mean_tensile_surface_stress_averaged_over_directions_N_per_m": 1.9, "outer_atoms_move_out_from_slab_middle_A": [{"Rh": -0.2, "Co": -0.27}, {"Co": -0.32}], "moment_within_spheres_of_topmost_atoms_μB": [{"Co": 1.1}, {"Co": 0.95}], "their_moment_within_spheres_in_the_crystal_μB": [{"Co": 0.92}, {"Co": 0.79}]}, "ground_state": {"method": "r²SCAN", "program": "dft", "energy_above_hull_meV_per_atom": 104, "magnetic_order": "ferrimagnetic"}, "notes_on_the_results": {"notes": ["The slab was started in the crystal's magnetic order, and no other was tried, but the spins of some Co atoms near a face turned over."]}, "run_times": {"this_property": ["The learned potential PET-OMat, first guess at the structure, which DFT may not use (8 atoms): 8 s on 4 vCPUs (AMD EPYC).", "The learned potential PET-OMat, screening and relaxations of candidate slabs, 3 runs (at most 96 atoms): from 41 s (1 face) to 3.9 min (15 faces) on 16 vCPUs, summing to 5.6 min.", "r²SCAN relaxation in a fixed cell, 5 runs (spin-polarised, cell with vacuum): from 88 s (16 atoms, 72 k-points, 6 steps) to 18 min (40 atoms, 32 k-points, 6 steps) on 16 vCPUs, summing to 37 min.", "r²SCAN single point, 9 runs (spin-polarised): from 45 s (8 atoms, 1,573 k-points) to 5.5 min (24 atoms, 117 k-points, cell with vacuum) on 16 vCPUs, summing to 28 min.", "Together these used 19 vCPU-hours.", "These runs were for 5 cuts of its faces together."]}}